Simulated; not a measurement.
{"formula": "RbAgZrSeS2", "space_group": "P2_1/m", "property": "lattice thermal conductivity", "of": {"temperature_K": 300}, "method": {"name": "the phonons' Boltzmann equation with three-phonon, four-phonon and isotope scattering, and wave-like tunnelling between branches, on forces from r²SCAN+rVV10", "program": "The DFT code, phono3py 4.13 and FourPhonon 1.3, with our own scripts for the force constants", "known_error": "In our test of r²SCAN near 300 K on 44 crystals that are bonded in three dimensions, it lay typically 13% above single crystals' measured values and 50% above polycrystals', and one in ten was off by a factor of 2."}, "notes": ["Se and S are ordered here on sites with like surroundings, over which a real sample may mix them at random. The conductivity is the ordered model's. Scattering by disorder is left out, so the disordered alloy's may be several times lower, above all where it mixes unlike masses.", "The conductivity is a mean over directions, for the perfect lattice as it is at 0 K, whether or not that survives to this temperature.", "The force constants were fitted to the forces in 118 randomly displaced supercells, with Born charges found by perturbation theory with r²SCAN.", "The strongest bonds set the cubic forces' share, which says little of a loosely held atom.", "The carriers' medians are weighted by the heat that each mode carries, and that of the free path needn't be the product of the other two. These medians follow whichever modes still carry the heat, so more scattering can raise them.", "The carriers' speed along a direction is only its part that way, and the figures that name no direction are of the mean.", "Branches are counted from the lowest at each wavevector.", "The phonons' mesh has 735 wavevectors, and a listed mode's share of the heat is that of all its equivalent wavevectors together. The modes nearest Γ also stand for the longer waves that the mesh misses, so their shares, and those of the lowest frequencies, depend on the mesh.", "Tunnelling between branches is in the conductivity, and is left out of the shares of the heat and of the medians.", "Wavevectors q are in the reciprocal axes of the conventional cell.", "The remaining notes are on the crystal's structure and ground state.", "r²SCAN+rVV10 puts Cu's and Ag's filled d levels too high, so such a compound's gap is typically 0.6 to 1.1 eV too narrow, and can close."], "values": {"conductivity_W_per_m_K": 1.3, "conductivity_by_axis_W_per_m_K": {"a": 0.78, "b": 1.9, "c": 0.96}, "principal_conductivities_W_per_m_K": [0.65, 1.3, 1.9], "isotopically_pure_conductivity_W_per_m_K": 1.3, "conductivity_in_100_nm_grains_W_per_m_K": 0.95, "conductivity_by_axis_within_one_100_nm_grain_W_per_m_K": {"a": 0.52, "b": 1.5, "c": 0.65}, "frequency_below_which_heat_is_carried_in_100_nm_grains_cm-1": {"50%": 37, "90%": 182}, "percent_of_heat_by_the_lowest_three_branches_in_100_nm_grains": 59, "lattice_thermal_diffusivity_mm2_per_s": 0.83, "isochoric_heat_capacity_MJ_per_m3_K": 1.57, "heat_carriers": {"median_free_path_nm": 29, "median_speed_km_per_s": 2.1, "median_lifetime_ps": 14, "percent_of_heat_capacity_that_carries_half_the_heat": 0.49}, "heat_carriers_along_the_best_direction": {"median_speed_km_per_s": 1.7, "median_lifetime_ps": 7.3, "percent_of_heat_capacity_that_carries_half_the_heat": 0.97}, "heat_carriers_along_the_worst_direction": {"median_speed_km_per_s": 1.4, "median_lifetime_ps": 21, "percent_of_heat_capacity_that_carries_half_the_heat": 0.13}, "frequency_below_which_heat_is_carried_cm-1": {"50%": 30, "90%": 139}, "percent_of_heat_by_frequency_cm-1": {"0 to 25": 42, "25 to 50": 31, "50 to 75": 5, "75 to 100": 6, "100 to 125": 5, "125 to 150": 3, "150 to 175": 1, "175 to 200": 1, "200 to 225": 1, "over 225": 5}, "percent_of_heat_by_branch": {"1": 21, "2": 22, "3": 27, "4": 3, "5": 2, "6": 1, "7 to 36": 24}, "modes_that_carry_the_most_heat": [{"branch": 3, "at": "q = (1/7, 0, 0)", "equivalent_wavevectors": 2, "frequency_cm-1": 20, "speed_km_per_s": 4.0, "lifetime_ps": 63, "percent_of_heat": 6.1}, {"branch": 3, "at": "q = (0, 1/15, 0)", "equivalent_wavevectors": 2, "frequency_cm-1": 24, "speed_km_per_s": 3.8, "lifetime_ps": 48, "percent_of_heat": 4.4}, {"branch": 3, "at": "q = (0, 0, 1/7)", "equivalent_wavevectors": 2, "frequency_cm-1": 21, "speed_km_per_s": 4.2, "lifetime_ps": 30, "percent_of_heat": 2.8}, {"branch": 3, "at": "q = (0, 1/15, 1/7)", "equivalent_wavevectors": 4, "frequency_cm-1": 32, "speed_km_per_s": 3.8, "lifetime_ps": 16, "percent_of_heat": 2.3}, {"branch": 3, "at": "q = (1/7, 1/15, 0)", "equivalent_wavevectors": 4, "frequency_cm-1": 32, "speed_km_per_s": 3.5, "lifetime_ps": 16, "percent_of_heat": 2.1}, {"branch": 3, "at": "q = (1/7, 0, −1/7)", "equivalent_wavevectors": 2, "frequency_cm-1": 20, "speed_km_per_s": 2.9, "lifetime_ps": 42, "percent_of_heat": 2.0}, {"branch": 2, "at": "q = (0, 1/15, 0)", "equivalent_wavevectors": 2, "frequency_cm-1": 15, "speed_km_per_s": 2.6, "lifetime_ps": 44, "percent_of_heat": 1.9}, {"branch": 2, "at": "q = (0, 1/15, 1/7)", "equivalent_wavevectors": 4, "frequency_cm-1": 19, "speed_km_per_s": 2.3, "lifetime_ps": 33, "percent_of_heat": 1.7}], "heat_capacity_weighted_anharmonic_linewidth_percent_of_frequency": 4.0, "cubic_forces_at_classical_thermal_displacements_percent_of_harmonic": 20, "four_phonon_percent_of_heat_carrying_phonons_scattering": 11, "tunnelling_percent_of_conductivity": 11}, "structure": {"cell": {"a": 8.431, "b": 3.875, "c": 9.784, "beta": 110.69}, "sites": [["Rb", "2e", 0.235, 0.25, 0.2583], ["Ag", "2e", 0.0718, 0.25, 0.6066], ["Zr", "2e", 0.6836, 0.25, 0.1522], ["Se", "2e", 0.7297, 0.25, 0.4353], ["S", "2e", 0.1223, 0.25, 0.8734], ["S", "2e", 0.5347, 0.25, 0.8693]], "relaxed_in": "r²SCAN+rVV10", "starting_structure": "a calculated one from the Open Quantum Materials Database"}, "ground_state": {"method": "r²SCAN+rVV10", "program": "dft", "energy_above_hull_meV_per_atom": 0, "magnetic_order": "none"}, "notes_on_the_results": {"notes": ["The direction of the lowest principal value lies 26° from a.", "The conductivity would be 12% higher without four-phonon scattering, and 1% lower in the relaxation-time approximation.", "Our own correction for the longest sound waves, which phono3py's mesh samples poorly, gives 15% of the conductivity.", "The grains' walls are taken to scatter every phonon. The conductivity in grains includes 0.14 W/(m K) of tunnelling, which was calculated again with the walls' scattering added to the modes' widths. The values by axis within one grain include tunnelling.", "Tunnelling isn't calculated again for the mean values without four-phonon scattering and with one isotope of each element, but is held at 0.14 W/(m K).", "By the fitted force constants, the lowest optical mode at Γ is 46 cm⁻¹, with 48% of its kinetic energy on Rb, 21% on Ag and 16% on Zr; and the lowest mode of the waves that double the cell, at q = (1/2, 0, 1/2), is 19 cm⁻¹, with 30% of its kinetic energy on Ag, 25% on Zr, 23% on Se and 14% on S. Under 40 cm⁻¹ the fit can be off by tens of cm⁻¹, and can hide a weak instability. A mode can be low because its atoms are heavy, so these shares needn't show which atom is held most loosely.", "A separate calculation of its harmonic spectrum, by frozen waves, found no imaginary mode at its own wavevectors."]}, "run_times": {"this_property": ["Drawing of randomly displaced supercells: 2 s on 4 vCPUs (AMD EPYC).", "r²SCAN+rVV10 single point, 122 runs: from 8 s (36 atoms, 2×2×2 k-mesh) to 72 s (60 atoms, 18 k-points) on 16 vCPUs (Intel Xeon), summing to 42 min.", "r²SCAN DFPT permittivity and Born charges with their ground state (12 atoms, 140 k-points, further k-points of its own for the field's response): 3.4 min on 16 vCPUs (Intel Xeon).", "phono3py and FourPhonon, phonon Boltzmann transport with three-phonon scattering and randomly sampled four-phonon processes, after a fit of force constants to given forces (12 atoms, 735 three-phonon q-points): 8.8 min on 16 vCPUs (Intel Xeon).", "Together these used 14 vCPU-hours."]}}